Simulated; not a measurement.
{"formula": "Hf3CuN", "space_group": "Cmcm", "property": "electric field gradients and quadrupole couplings", "method": {"name": "r²SCAN", "program": "dft", "known_error": "In our tests on 74 crystals, 83 quadrupole couplings of various elements lay typically 10% from the measured ones, and within 25% four times in five, though small ones can be far off."}, "notes": ["The gradients are for atoms at rest. Vzz is the tensor's principal value of largest size. A coupling is the size of eQVzz/h, for the isotope's tabulated quadrupole moment Q (Stone, IAEA, INDC(NDS)-0833, 2021). A site's number counts its element's sites in the structure's order.", "Spin–orbit coupling is left out, which can move the gradients at and beside Hf. In our tests it moved some heavy elements' by next to nothing, and Bi's in Bi₂Se₃ by over half."], "caution": "Some of these results are doubtful; see the notes after them.", "structure": {"cell": {"a": 3.289, "b": 11.037, "c": 8.716}, "sites": [["Hf", "4c", 0, 0.0566, 0.25], ["Hf", "8f", 0, 0.3695, 0.0542], ["Cu", "4c", 0, 0.7502, 0.25], ["N", "4a", 0, 0, 0]], "relaxed_in": "r²SCAN", "starting_structure": "a calculated one from the Alexandria database"}, "values": {"sites": {"Hf1": {"Vzz_1e21_V_per_m2": 13.7, "asymmetry": 0.32, "isotope": "177Hf", "quadrupole_coupling_size_MHz": 1119, "highest_NQR_line_MHz": 237}, "Hf2": {"Vzz_1e21_V_per_m2": 6.87, "asymmetry": 0.2, "isotope": "177Hf", "quadrupole_coupling_size_MHz": 560, "highest_NQR_line_MHz": 119}, "Cu": {"Vzz_1e21_V_per_m2": -4.85, "asymmetry": 0.91, "Vzz_axis": "along c", "isotope": "63Cu", "quadrupole_coupling_size_MHz": 25.8, "highest_NQR_line_MHz": 14.6}, "N": {"Vzz_1e21_V_per_m2": -0.29, "asymmetry": 0.75, "isotope": "14N", "quadrupole_coupling_size_MHz": 0.142, "highest_NQR_line_MHz": 0.133}}}, "ground_state": {"method": "r²SCAN", "program": "dft", "energy_above_hull_meV_per_atom": 0, "magnetic_order": "none"}, "notes_on_the_results": {"notes": ["By Löwdin's projections, Cu's d orbitals hold 9.59 electrons, and dxy + dx²−y² − (dxz + dyz)/2 − dz² is +0.01, with z along the axis of Vzz. These counts move charge from anions to cations, so they compare only between sites with like neighbours, and to about 0.03 electron. A positive imbalance makes Vzz more positive, but uneven p orbitals, which aren't counted, often outweigh it.", "At Hf1, Hf2 and N, a coarser mesh of k-points may change the gradient by up to a quarter, or by 0.04 × 10²¹ V/m² where it is small.", "Where the asymmetry is near 1, Vzz's sign and axis say little."]}, "run_times": {"this_property": ["r²SCAN single point with electric field gradients, 2 runs (10 atoms): 21 s (1,176 k-points) and 35 s (2,880 k-points) on 16 vCPUs (AMD EPYC).", "r²SCAN single point (10 atoms, 600 k-points): 66 s on 4 vCPUs (AMD EPYC).", "Together these used 19 vCPU-minutes."]}}